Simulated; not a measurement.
{"formula": "Na3LiPa2Te6", "space_group": "C2/m", "property": "effective masses", "method": {"name": "r²SCAN+rVV10 without spin–orbit coupling or phonons, as the bare bands' conductivity masses, averaged over each edge's carriers at 300 K", "program": "The DFT code and BoltzTraP2 26.3.1"}, "notes": ["A carrier's mass is the harmonic mean over directions.", "The distance to the next band is the least at one k-point, among the states within 0.1 eV of the edge.", "The moments are held in their order, which a real crystal may have lost at 300 K. Another order, even of nearly the same energy, can halve or double a heavy mass.", "Values are capped at 50 mₑ. A heavier mass is only rough, and the interpolation's noise can make it far too light.", "In reality an actinide's 5f bands are much changed by spin–orbit coupling and by correlation, which are left out, so the figures for any edge that is made of them are only a rough guide.", "Coordinates of k are in the reciprocal axes of the conventional cell.", "The remaining notes are on the crystal's structure and ground state.", "Few compounds of Pa have been made, so a missing competing phase is likelier than usual.", "A partly filled 5f shell has several states in r²SCAN, and a calculation can end in one that is up to 0.1 eV per atom above the lowest, with another gap and another ranking of the magnetic orders.", "Spin–orbit coupling, which is left out, splits the 5f bands of protactinium, and may change the band gap markedly.", "With moments on an open 5f shell, the gap in r²SCAN+rVV10 was typically one to two thirds of HSE06's in our tests, both without spin–orbit coupling, which may narrow them.", "r²SCAN+rVV10 can choose the wrong magnetic order, or give one to a crystal that really has none."], "caution": "Some of these results are doubtful; see the notes after them.", "structure": {"cell": {"a": 7.703, "b": 13.336, "c": 7.792, "beta": 109.26}, "sites": [["Na", "2a", 0, 0, 0], ["Na", "4g", 0, 0.3338, 0], ["Li", "2d", 0, 0.5, 0.5], ["Pa", "4h", 0, 0.1668, 0.5], ["Te", "4i", 0.242, 0, 0.7367], ["Te", "8j", 0.2466, 0.3319, 0.7351]], "relaxed_in": "r²SCAN+rVV10", "starting_structure": "a calculated one from the Alexandria database"}, "values": {"electron_mass_mₑ": 9.8, "electron_masses_by_direction_mₑ": {"at 2° from [101]": 7.3, "along [10−1]": 10, "along b": 14}, "electron_density_of_states_mass_mₑ": 13, "effective_density_of_conduction_states_at_300_K_per_cm3": 1.2e+21, "conduction_bottom_at": "zone-boundary point k = (0.5, 0.5, −0.5)", "distance_to_the_next_conduction_band_of_its_spin_eV": 0.0, "hole_mass_mₑ": "over 50", "hole_masses_by_direction_mₑ": {"along c": "over 50", "along b": "over 50", "normal to the bc plane": "over 50"}, "hole_density_of_states_mass_mₑ": 30, "effective_density_of_valence_states_at_300_K_per_cm3": 4.2e+21, "valence_top_at": "zone-boundary point k = (0, 1, 0)", "distance_to_the_next_valence_band_of_its_spin_eV": 1.05}, "ground_state": {"method": "r²SCAN+rVV10", "program": "dft", "energy_above_hull_meV_per_atom": 4, "magnetic_order": "antiferromagnetic"}, "notes_on_the_results": {"notes": ["Those differ slightly, which adds to the error of any difference between the runs, and can by itself fail a check.", "The valence band comes within 0.02 eV of its top at the zone-boundary point k = (0.5, 0.5, −0.5) too.", "Holes, whose edge lies at the zone-boundary point k = (0, 1, 0): 490 mₑ along c, 1200 along b and 1500 normal to the bc plane, with a harmonic mean of 850. Their band comes within 0.02 eV of that edge at the zone-boundary point k = (0.5, 0.5, −0.5), where the gap counts as direct. Their density-of-states mass, with all bands and valleys, is 30.2 mₑ. At the edge's own wavevector, the next band of its spin lies 1.05 eV lower. Among the states within 0.1 eV of the edge, that vertical distance is no smaller.", "HSE06 puts the conduction bottom at zone-boundary point k = (0, 1, 0), so the electrons' masses may differ from these.", "The gap of these bands, 0.87 eV, is well under HSE06's, 2.25, so their edges may be other states than the real ones, or have other shapes.", "The remaining notes are on the crystal's structure and ground state.", "The ground state's moments on protactinium are the spins alone, without the orbital moments that spin–orbit coupling brings. The real moments on protactinium, and their order, may be quite different, or they may vanish."], "on_the_method": {"known_error": "We have no test on magnets or on bands as narrow as its electrons' and holes', whose masses depend strongly on the functional, and whose real carriers often hop as small polarons."}}, "run_times": {"this_property": ["r²SCAN+rVV10 single point with band energies, 2 runs (12 atoms, 108 k-points, bands at 46 k-points, spin-polarised): 44 to 58 s each on 16 vCPUs (Intel Xeon).", "r²SCAN+rVV10 single point with band energies, 5 runs (12 atoms, 108 k-points, spin-polarised): from 2.4 min (bands at 46 k-points) to 7.2 min (bands at 320 k-points) on 16 vCPUs, summing to 24 min.", "BoltzTraP2, band interpolation and Boltzmann transport (12 atoms, 12 bands, 289 irreducible k-points): 5 s on 4 vCPUs (AMD EPYC).", "Together these used 6.8 vCPU-hours."]}}